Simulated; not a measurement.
{"formula": "KCN", "space_group": "Pmmn", "property": "orbital make-up of the electronic states", "method": {"name": "r²SCAN, with Löwdin's projections of the states", "program": "our DFT code", "known_error": "In our tests on 61 crystals, our DFT code and VASP agreed within 0.05 eV on a centre and 1 point on a share nine times in ten, but another choice of orbitals often changes a share by 10 to 60% of itself, and typically moves a centre by 0.1 eV, or by 0.3 for an early metal's d and 0.7 for a metal's p."}, "notes": ["Our DFT code projects the states on free atoms' orbitals, made orthogonal by Löwdin's method, and our own script averages over energy, so counts and shares are approximate.", "A shell's centre is the mean energy of the middle 80% of its filled states, over all its element's atoms, and its marks are the means around their 10% and 90% points. Its count includes its share of the bonds, so a formally empty shell has one too.", "What a shell has below the lowest energy that is counted, as in the 2s bands of N, O and F, is left out, so its count can be short.", "Energies are from the valence-band top, and states are counted down to −12 eV, or −17 for K 3p. A shell may have gaps between its marks, so its centre is a mean and needn't be a level. Weight in a distant band can pull a mark far out, and the centre too.", "The shares of the highest filled and the lowest empty state are means over any states that are degenerate with them. Those within 0.3 eV can differ, since a flatter band nearby can outweigh that state.", "The remaining notes are on the crystal's structure and ground state.", "The gap in r²SCAN is typically 20 to 30% too narrow, by our tests."], "caution": "Some of these results are doubtful; see the notes after them.", "values": {"filled_shells": {"K 3p": {"electrons_per_atom": 6.0, "centre_eV": -10.96, "lower_mark_eV": -11.0, "upper_mark_eV": -10.9}, "C 2p": {"electrons_per_atom": 2.5, "centre_eV": -1.21, "lower_mark_eV": -2.2, "upper_mark_eV": -0.2}, "N 2p": {"electrons_per_atom": 3.7, "centre_eV": -1.89, "lower_mark_eV": -3.7, "upper_mark_eV": -0.7}}, "shares_within_0.3_eV_of_the_valence_band_top_percent": {"C 2p": 40, "N 2p": 21, "the rest": 39}, "shares_within_0.3_eV_of_the_conduction_band_bottom_percent": {"C 2p": 46, "N 2p": 30, "the rest": 24}, "shares_of_the_highest_filled_state_percent": {"C 2p": 42, "N 2p": 18, "the rest": 40}, "shares_of_the_lowest_empty_state_percent": {"C 2p": 47, "N 2p": 31, "the rest": 22}}, "structure": {"origin_choice": 2, "cell": {"a": 4.199, "b": 6.085, "c": 5.3}, "sites": [["K", "2a", 0.25, 0.25, 0.225], ["C", "2b", 0.25, 0.75, 0.3593], ["N", "2b", 0.25, 0.75, 0.1387]], "relaxed_in": "r²SCAN", "starting_structure": "a calculated one from the Materials Cloud three-dimensional crystals database, as copied in the data set Massive Atomic Diversity"}, "ground_state": {"method": "r²SCAN", "program": "our DFT code", "energy_above_hull_meV_per_atom": 121, "magnetic_order": "none"}, "notes_on_the_results": {"notes": ["The highest energy at which K 3p holds most of the states is −10.84 eV, and the next band begins 6.90 eV above that.", "The rest of the states lies in shells that aren't named, such as most elements' outer s, or in no orbital, as between the atoms. At the highest filled state it is so large that the named shells are a poor description. Most metals' empty p shells aren't projected on, so their neighbours' counts and shares take in part of that weight."]}, "run_times": {"this_property": ["Our DFT code, r²SCAN single point with density of states (6 atoms, 120 k-points, 1,287-point k-mesh for the density of states): 6 s on 16 vCPUs (AMD EPYC)."]}}